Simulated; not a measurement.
{"material": "amorphous Nb₀.₉Hf₀.₁O₂.₁N₀.₂₃ on InAs", "family": "amorphous insulators on silicon, germanium and other cubic channels", "design": {"channel": "InAs", "host": "Nb", "guest": "Hf", "share": 0.1, "nitrogen": 0.1}, "what": "one periodic stack of amorphous Nb₀.₉Hf₀.₁O₂.₁N₀.₂₃ and InAs(001), with two interfaces", "formula": "Hf5In48Nb42As40N12O109", "method": "A stack is periodic, with two abrupt interfaces on InAs(001), and has no native oxide, interlayer, hydrogen or fixed charge. Both of the channel's faces end in In. The insulator has just enough extra anions to take the electrons of the faces' cut bonds. The insulator was melted and quenched between the faces by the learned potential PET-MAD, with every mass set to 25 u, under restraints that keep the channel whole, its back bonds free of anions, the anions apart and the film unpolarised. Then r²SCAN relaxed it for up to about eight steps at one k-point, with the channel's inner planes held, and lined up the two sides by the potentials at their atoms. The insulator's edges are medians over 6 cells of the glass alone, which PET-MAD quenched and r²SCAN relaxed. They are from PBE0 with 1/ε∞ of exact exchange, in one snapshot of PET-MAD's zero-point and 300 K vibrations. The channel's edges are HSE06's at r²SCAN's lattice, with the valence edge raised as spin–orbit coupling raises r²SCAN's. The code is our DFT code, but for the channel's lattice and spin–orbit shift and the glass's ε∞, which are VASP's.", "check_against_measurements": {"summary": "This method failed its check, against internal photoemission from one group on 12 channels and photoemission from seven groups on silicon. Between channels, a change in the insulator's conduction edge over the channel's valence edge was 0.68 eV off (root mean square), where 0.5 was allowed and predicting no change gives 0.70. A change of insulator was 0.69 eV off for electrons, against 0.64, and 0.87 for holes, against 0.92. Without silica, both were about twice as far off as predicting no change. Against internal photoemission, the conduction edges of insulators other than silica lay 0.5 eV too low on silicon, on average, and 0.5 eV too high on germanium. Barriers for holes were 0.7 eV too high on average, and Al₂O₃'s and HfO₂'s on silicon 0.9 to 2.3 eV too high. Nine of the alloy channels weren't compared, SiGe among them. The channel's gap, which the barrier for electrons subtracts, is unchecked, as are the density, the permittivity and the bonds.", "properties": {}}, "caveats": ["The potential feels no long-range field, and it sets where the ions near the interface end up, and so the interface's dipole. Melting eight pairs again in r²SCAN moved their mean barriers by up to 0.7 eV, and the standard errors leave that out.", "A stack has a gap if r²SCAN gives it over 0.3 eV at its one k-point. The others are averaged in, and the mean is unsound if they are the majority.", "By our own rule, a cell is partly crystallised if its cations' strongest Bragg peak is over half a perfect crystal's. Glassy ones have 0.15 to 0.4 of it, and some lie between.", "The hybrid's gaps of these glasses can miss those of real films by about 2 eV either way. Silica's is 9.9 eV against a measured 8.9 (Afanas'ev and Stesmans, 2000)."], "this_stack": {"electron_barrier_ev": 2.051, "hole_barrier_ev": 2.191, "r2scan_gap_at_one_k_point_ev": 1.262}, "mean_of_all_stacks": {"electron_barrier_ev": 1.987, "hole_barrier_ev": 2.255, "percent_with_a_gap": 90.0}, "partly_crystallised": false, "strongest_bragg_peak_of_the_cations": 0.197, "mean_atom_of_the_channel_faces": {"bonds_to_insulator_anions": 2.5, "bonds_to_insulator_cations": 0.125, "bonds_along_the_face": 0.0, "share_with_under_four_bonds": 0.0}, "largest_force_left_ev_angstrom": 0.431, "quench_ps": 13.8, "structure_from_learned_potential": {"lattice_angstrom": [[12.219, 0.0, 0.0], [0.0, 12.219, 0.0], [0.0, 0.0, 37.81]], "sites_fractional": [["In", 0.9986, 0.992, 0.4016], ["In", 0.3035, 0.283, 0.4086], ["In", 0.0422, 0.5266, 0.4016], ["In", 0.2383, 0.7717, 0.4075], ["In", 0.4993, 0.9976, 0.4029], ["In", 0.7247, 0.2333, 0.3986], ["In", 0.4782, 0.5201, 0.4069], ["In", 0.778, 0.7677, 0.401], ["As", 0.1436, 0.3723, 0.3663], ["As", 0.3879, 0.1369, 0.3632], ["As", 0.131, 0.8846, 0.3599], ["As", 0.3611, 0.6402, 0.3644], ["As", 0.6177, 0.3909, 0.3666], ["As", 0.8769, 0.1257, 0.3633], ["As", 0.6279, 0.8712, 0.3638], ["As", 0.884, 0.6199, 0.3627], ["In", 0.0055, 0.2549, 0.3243], ["In", 0.2609, 0.0115, 0.3229], ["In", 0.0031, 0.7517, 0.3226], ["In", 0.2523, 0.5027, 0.3229], ["In", 0.5082, 0.2601, 0.3226], ["In", 0.7517, 0.0005, 0.3228], ["In", 0.4988, 0.7485, 0.3231], ["In", 0.7511, 0.4988, 0.3236], ["As", 0.125, 0.125, 0.2828], ["As", 0.375, 0.375, 0.2828], ["As", 0.125, 0.625, 0.2828], ["As", 0.375, 0.875, 0.2828], ["As", 0.625, 0.125, 0.2828], ["As", 0.875, 0.375, 0.2828], ["As", 0.625, 0.625, 0.2828], ["As", 0.875, 0.875, 0.2828], ["In", 0.0, 0.0, 0.2424], ["In", 0.25, 0.25, 0.2424], ["In", 0.0, 0.5, 0.2424], ["In", 0.25, 0.75, 0.2424], ["In", 0.5, 0.0, 0.2424], ["In", 0.75, 0.25, 0.2424], ["In", 0.5, 0.5, 0.2424], ["In", 0.75, 0.75, 0.2424], ["As", 0.125, 0.375, 0.202], ["As", 0.375, 0.125, 0.202], ["As", 0.125, 0.875, 0.202], ["As", 0.375, 0.625, 0.202], ["As", 0.625, 0.375, 0.202], ["As", 0.875, 0.125, 0.202], ["As", 0.625, 0.875, 0.202], ["As", 0.875, 0.625, 0.202], ["In", 0.0, 0.25, 0.1616], ["In", 0.25, 0.0, 0.1616], ["In", 0.0, 0.75, 0.1616], ["In", 0.25, 0.5, 0.1616], ["In", 0.5, 0.25, 0.1616], ["In", 0.75, 0.0, 0.1616], ["In", 0.5, 0.75, 0.1616], ["In", 0.75, 0.5, 0.1616], ["As", 0.125, 0.125, 0.1212], ["As", 0.375, 0.375, 0.1212], ["As", 0.125, 0.625, 0.1212], ["As", 0.375, 0.875, 0.1212], ["As", 0.625, 0.125, 0.1212], ["As", 0.875, 0.375, 0.1212], ["As", 0.625, 0.625, 0.1212], ["As", 0.875, 0.875, 0.1212], ["In", 0.0093, 0.9909, 0.0829], ["In", 0.2471, 0.2595, 0.0802], ["In", 0.0019, 0.4959, 0.082], ["In", 0.2524, 0.7515, 0.0814], ["In", 0.4927, 0.0066, 0.077], ["In", 0.736, 0.2634, 0.0819], ["In", 0.4963, 0.4982, 0.0782], ["In", 0.7388, 0.7602, 0.0838], ["As", 0.1271, 0.3902, 0.0364], ["As", 0.3662, 0.1456, 0.0368], ["As", 0.1416, 0.885, 0.0415], ["As", 0.3681, 0.6279, 0.038], ["As", 0.6305, 0.3884, 0.0345], ["As", 0.8707, 0.1241, 0.053], ["As", 0.6188, 0.8672, 0.0388], ["As", 0.876, 0.6372, 0.0486], ["In", 0.9979, 0.2374, 0.0132], ["In", 0.2305, 0.0319, 0.9928], ["In", 0.9957, 0.7636, 0.0081], ["In", 0.2078, 0.5578, 0.9948], ["In", 0.5246, 0.2391, 0.9945], ["In", 0.7638, 0.0023, 0.0088], ["In", 0.4828, 0.7523, 0.9924], ["In", 0.7395, 0.5681, 0.0012], ["O", 0.2217, 0.2598, 0.7913], ["Nb", 0.9612, 0.8264, 0.8788], ["Nb", 0.8604, 0.245, 0.4792], ["Nb", 0.5753, 0.0534, 0.6156], ["O", 0.4474, 0.2584, 0.8099], ["O", 0.7224, 0.7101, 0.8331], ["Nb", 0.9594, 0.6257, 0.937], ["O", 0.1086, 0.5351, 0.5427], ["O", 0.5509, 0.909, 0.4537], ["Nb", 0.9305, 0.1808, 0.8785], ["O", 0.9084, 0.3837, 0.5026], ["O", 0.8217, 0.6921, 0.4491], ["Nb", 0.9313, 0.8006, 0.796], ["Nb", 0.478, 0.7684, 0.4657], ["O", 0.3416, 0.3258, 0.732], ["O", 0.391, 0.4029, 0.4309], ["O", 0.6701, 0.9402, 0.5959], ["Nb", 0.201, 0.9875, 0.8444], ["O", 0.9878, 0.9826, 0.605], ["O", 0.7043, 0.2309, 0.8038], ["O", 0.7922, 0.9852, 0.4925], ["O", 0.2883, 0.0903, 0.8672], ["O", 0.4947, 0.9737, 0.6479], ["O", 0.0084, 0.1038, 0.9109], ["O", 0.8311, 0.5164, 0.8146], ["Nb", 0.3682, 0.222, 0.7687], ["O", 0.3492, 0.3088, 0.898], ["O", 0.0377, 0.1746, 0.744], ["Nb", 0.7481, 0.9707, 0.5407], ["Hf", 0.2661, 0.4634, 0.7193], ["O", 0.4877, 0.0961, 0.5774], ["N", 0.416, 0.6092, 0.6038], ["O", 0.7898, 0.1291, 0.8764], ["O", 0.9028, 0.4486, 0.7364], ["O", 0.0665, 0.452, 0.451], ["O", 0.5487, 0.9533, 0.7138], ["O", 0.5115, 0.1454, 0.4905], ["O", 0.0558, 0.4975, 0.8204], ["O", 0.9131, 0.8583, 0.4207], ["O", 0.4475, 0.9938, 0.9087], ["O", 0.8359, 0.031, 0.6656], ["O", 0.0709, 0.776, 0.5638], ["O", 0.6099, 0.0801, 0.993], ["N", 0.9783, 0.6544, 0.7713], ["Nb", 0.8447, 0.3755, 0.9422], ["N", 0.6607, 0.16, 0.6381], ["O", 0.0835, 0.6856, 0.4261], ["N", 0.5068, 0.1739, 0.9392], ["Nb", 0.0824, 0.5728, 0.862], ["Nb", 0.9514, 0.8544, 0.5818], ["O", 0.2689, 0.1703, 0.4491], ["Nb", 0.169, 0.2055, 0.5306], ["O", 0.876, 0.7735, 0.6163], ["O", 0.6345, 0.7864, 0.6538], ["O", 0.5534, 0.8551, 0.9503], ["Nb", 0.6506, 0.1551, 0.9053], ["O", 0.333, 0.7559, 0.4535], ["Nb", 0.9537, 0.1144, 0.5734], ["O", 0.3818, 0.7734, 0.6594], ["O", 0.586, 0.708, 0.9045], ["O", 0.1119, 0.3754, 0.7066], ["O", 0.0699, 0.7084, 0.8992], ["O", 0.5641, 0.1678, 0.8643], ["O", 0.0687, 0.1052, 0.9843], ["O", 0.9541, 0.6998, 0.839], ["O", 0.1734, 0.9607, 0.7223], ["O", 0.7101, 0.532, 0.8856], ["O", 0.2792, 0.8785, 0.8242], ["O", 0.2867, 0.4894, 0.9504], ["O", 0.7278, 0.1907, 0.4912], ["N", 0.2431, 0.7512, 0.7541], ["O", 0.3322, 0.9568, 0.4229], ["Nb", 0.5619, 0.8678, 0.8944], ["O", 0.8416, 0.0817, 0.9617], ["O", 0.9072, 0.8976, 0.8393], ["N", 0.3171, 0.1997, 0.5362], ["Nb", 0.4261, 0.0907, 0.5275], ["Nb", 0.8103, 0.1634, 0.6538], ["N", 0.3354, 0.0707, 0.7642], ["O", 0.6184, 0.6934, 0.5783], ["O", 0.3973, 0.6686, 0.8048], ["O", 0.6527, 0.0089, 0.9211], ["Hf", 0.3375, 0.725, 0.8509], ["O", 0.5221, 0.1657, 0.7565], ["Nb", 0.1696, 0.6541, 0.5644], ["Nb", 0.408, 0.7098, 0.7577], ["O", 0.1481, 0.9179, 0.954], ["O", 0.9215, 0.9112, 0.9923], ["O", 0.1867, 0.6443, 0.6136], ["Nb", 0.9431, 0.5028, 0.7825], ["Nb", 0.5162, 0.0071, 0.9591], ["Nb", 0.6644, 0.8505, 0.8064], ["O", 0.7128, 0.2764, 0.9254], ["O", 0.4627, 0.8256, 0.861], ["O", 0.0955, 0.9213, 0.8712], ["O", 0.9003, 0.1941, 0.6121], ["O", 0.8707, 0.2978, 0.9815], ["O", 0.9334, 0.9011, 0.92], ["Nb", 0.9641, 0.7345, 0.4582], ["O", 0.9333, 0.1257, 0.4556], ["Nb", 0.9694, 0.0129, 0.956], ["Nb", 0.9853, 0.3187, 0.7237], ["O", 0.394, 0.9673, 0.9837], ["Nb", 0.8057, 0.6145, 0.8575], ["O", 0.0083, 0.1885, 0.8349], ["O", 0.1655, 0.5314, 0.7569], ["Hf", 0.988, 0.0133, 0.4904], ["Nb", 0.0834, 0.2048, 0.79], ["Nb", 0.5145, 0.8375, 0.6788], ["Nb", 0.3701, 0.1522, 0.9092], ["Nb", 0.3337, 0.4635, 0.906], ["O", 0.7269, 0.4813, 0.9523], ["Nb", 0.2251, 0.9254, 0.7623], ["O", 0.0992, 0.1743, 0.575], ["O", 0.6339, 0.1037, 0.4233], ["O", 0.133, 0.3426, 0.5114], ["O", 0.8507, 0.7149, 0.8967], ["N", 0.9563, 0.4812, 0.9504], ["O", 0.5052, 0.7384, 0.7158], ["O", 0.8205, 0.3097, 0.4374], ["Nb", 0.5822, 0.1662, 0.8113], ["O", 0.2664, 0.7916, 0.8954], ["Nb", 0.3253, 0.6405, 0.6396], ["O", 0.8567, 0.6801, 0.968], ["O", 0.3661, 0.5854, 0.877], ["Nb", 0.0357, 0.4653, 0.4978], ["O", 0.495, 0.4804, 0.9206], ["Nb", 0.2567, 0.0251, 0.4607], ["O", 0.9446, 0.9711, 0.5431], ["O", 0.1034, 0.9797, 0.4474], ["N", 0.7957, 0.8486, 0.779], ["Nb", 0.4651, 0.7119, 0.5653], ["O", 0.6652, 0.8947, 0.8602], ["O", 0.181, 0.6712, 0.8305], ["O", 0.537, 0.6583, 0.4384], ["O", 0.1381, 0.0754, 0.5042], ["N", 0.345, 0.9872, 0.5011], ["O", 0.5979, 0.6303, 0.9736], ["O", 0.8874, 0.2606, 0.6903], ["O", 0.2999, 0.684, 0.545], ["O", 0.3879, 0.8795, 0.7568], ["O", 0.0039, 0.3404, 0.7794], ["O", 0.7871, 0.0959, 0.5639], ["N", 0.0964, 0.6716, 0.9674], ["Hf", 0.6374, 0.0552, 0.4743], ["O", 0.9889, 0.6154, 0.491], ["O", 0.9152, 0.3163, 0.899], ["O", 0.1438, 0.0469, 0.8011], ["Nb", 0.4899, 0.0049, 0.7563], ["O", 0.9895, 0.8458, 0.4896], ["O", 0.0732, 0.8491, 0.7828], ["Nb", 0.2006, 0.7815, 0.9394], ["O", 0.4408, 0.8418, 0.5806], ["O", 0.1811, 0.4855, 0.8857], ["Nb", 0.1429, 0.6655, 0.7792], ["O", 0.6047, 0.9851, 0.5252], ["O", 0.3227, 0.7491, 0.9649], ["O", 0.2994, 0.5225, 0.6714], ["O", 0.2758, 0.1291, 0.9435], ["O", 0.9479, 0.5394, 0.8837], ["Hf", 0.7112, 0.7866, 0.6067], ["O", 0.4958, 0.7273, 0.5123], ["O", 0.8034, 0.8304, 0.5584], ["O", 0.3764, 0.5717, 0.7388], ["N", 0.5858, 0.0034, 0.7977], ["O", 0.9524, 0.1672, 0.5233], ["Nb", 0.612, 0.5719, 0.925], ["O", 0.5636, 0.7773, 0.7813]]}, "structure_after_r2scan": {"lattice_angstrom": [[12.219, 0.0, 0.0], [0.0, 12.219, 0.0], [0.0, 0.0, 37.81]], "sites_fractional": [["In", 0.9841, 0.992, 0.4038], ["In", 0.2938, 0.2771, 0.41], ["In", 0.034, 0.5225, 0.402], ["In", 0.2267, 0.77, 0.4084], ["In", 0.4895, 0.9926, 0.4034], ["In", 0.7151, 0.2275, 0.3989], ["In", 0.4688, 0.5177, 0.408], ["In", 0.7729, 0.7635, 0.4008], ["As", 0.1379, 0.3694, 0.3668], ["As", 0.3808, 0.134, 0.364], ["As", 0.1215, 0.8862, 0.3614], ["As", 0.3547, 0.64, 0.3651], ["As", 0.6118, 0.3894, 0.3675], ["As", 0.8692, 0.1246, 0.363], ["As", 0.6218, 0.8682, 0.3647], ["As", 0.8795, 0.6175, 0.3623], ["In", 0.0019, 0.2523, 0.3246], ["In", 0.2557, 0.0069, 0.3237], ["In", 0.0012, 0.75, 0.3231], ["In", 0.2494, 0.4994, 0.3236], ["In", 0.5038, 0.2567, 0.3235], ["In", 0.7472, 0.9963, 0.3231], ["In", 0.4954, 0.7451, 0.3236], ["In", 0.747, 0.4951, 0.3239], ["As", 0.125, 0.125, 0.2828], ["As", 0.375, 0.375, 0.2828], ["As", 0.125, 0.625, 0.2828], ["As", 0.375, 0.875, 0.2828], ["As", 0.625, 0.125, 0.2828], ["As", 0.875, 0.375, 0.2828], ["As", 0.625, 0.625, 0.2828], ["As", 0.875, 0.875, 0.2828], ["In", 0.0, 0.0, 0.2424], ["In", 0.25, 0.25, 0.2424], ["In", 0.0, 0.5, 0.2424], ["In", 0.25, 0.75, 0.2424], ["In", 0.5, 0.0, 0.2424], ["In", 0.75, 0.25, 0.2424], ["In", 0.5, 0.5, 0.2424], ["In", 0.75, 0.75, 0.2424], ["As", 0.125, 0.375, 0.202], ["As", 0.375, 0.125, 0.202], ["As", 0.125, 0.875, 0.202], ["As", 0.375, 0.625, 0.202], ["As", 0.625, 0.375, 0.202], ["As", 0.875, 0.125, 0.202], ["As", 0.625, 0.875, 0.202], ["As", 0.875, 0.625, 0.202], ["In", 0.0, 0.25, 0.1616], ["In", 0.25, 0.0, 0.1616], ["In", 0.0, 0.75, 0.1616], ["In", 0.25, 0.5, 0.1616], ["In", 0.5, 0.25, 0.1616], ["In", 0.75, 0.0, 0.1616], ["In", 0.5, 0.75, 0.1616], ["In", 0.75, 0.5, 0.1616], ["As", 0.125, 0.125, 0.1212], ["As", 0.375, 0.375, 0.1212], ["As", 0.125, 0.625, 0.1212], ["As", 0.375, 0.875, 0.1212], ["As", 0.625, 0.125, 0.1212], ["As", 0.875, 0.375, 0.1212], ["As", 0.625, 0.625, 0.1212], ["As", 0.875, 0.875, 0.1212], ["In", 0.0095, 0.9909, 0.0827], ["In", 0.2516, 0.2544, 0.079], ["In", 0.0057, 0.4905, 0.081], ["In", 0.2579, 0.746, 0.0811], ["In", 0.4975, 0.9998, 0.0767], ["In", 0.7415, 0.2589, 0.0807], ["In", 0.4998, 0.4945, 0.0776], ["In", 0.7458, 0.7526, 0.0823], ["As", 0.127, 0.379, 0.0342], ["As", 0.3671, 0.1326, 0.0357], ["As", 0.1477, 0.8848, 0.0426], ["As", 0.3694, 0.6199, 0.0366], ["As", 0.6321, 0.3814, 0.0325], ["As", 0.8702, 0.1167, 0.0496], ["As", 0.6194, 0.8569, 0.0373], ["As", 0.8762, 0.6242, 0.0462], ["In", 0.0016, 0.2217, 0.0088], ["In", 0.2339, 0.0156, 0.9901], ["In", 0.0094, 0.7533, 0.0118], ["In", 0.2106, 0.5453, 0.993], ["In", 0.5245, 0.2258, 0.9948], ["In", 0.7663, 0.9873, 0.0067], ["In", 0.4831, 0.7412, 0.9899], ["In", 0.7403, 0.5533, 0.9974], ["O", 0.2065, 0.2175, 0.789], ["Nb", 0.9733, 0.801, 0.8759], ["Nb", 0.8524, 0.2348, 0.4782], ["Nb", 0.5461, 0.0249, 0.617], ["O", 0.4261, 0.2475, 0.805], ["O", 0.7708, 0.7042, 0.8218], ["Nb", 0.9598, 0.6222, 0.9377], ["O", 0.0963, 0.5229, 0.5431], ["O", 0.5377, 0.9049, 0.4542], ["Nb", 0.9175, 0.1488, 0.8755], ["O", 0.8988, 0.3737, 0.5016], ["O", 0.8136, 0.6828, 0.4484], ["Nb", 0.9052, 0.7806, 0.795], ["Nb", 0.4641, 0.7655, 0.4675], ["O", 0.3117, 0.2956, 0.7311], ["O", 0.3816, 0.399, 0.431], ["O", 0.6495, 0.9233, 0.5959], ["Nb", 0.2036, 0.9662, 0.8407], ["O", 0.9702, 0.9709, 0.6053], ["O", 0.6835, 0.2418, 0.8001], ["O", 0.7741, 0.9761, 0.493], ["O", 0.2848, 0.0724, 0.8645], ["O", 0.4691, 0.9457, 0.6511], ["O", 0.9937, 0.0589, 0.9049], ["O", 0.8341, 0.4872, 0.8106], ["Nb", 0.3553, 0.19, 0.7655], ["O", 0.3499, 0.2906, 0.8963], ["O", 0.0142, 0.1394, 0.7418], ["Nb", 0.7309, 0.9581, 0.5408], ["Hf", 0.2316, 0.4342, 0.7176], ["O", 0.4631, 0.0727, 0.5788], ["N", 0.4012, 0.5879, 0.605], ["O", 0.774, 0.1106, 0.872], ["O", 0.8862, 0.4167, 0.7328], ["O", 0.061, 0.4442, 0.4508], ["O", 0.5347, 0.9304, 0.7162], ["O", 0.4967, 0.1392, 0.4912], ["O", 0.0626, 0.4965, 0.811], ["O", 0.9023, 0.8555, 0.422], ["O", 0.4415, 0.9802, 0.9076], ["O", 0.809, 0.0002, 0.6607], ["O", 0.0537, 0.7626, 0.5646], ["O", 0.613, 0.0702, 0.9903], ["N", 0.9461, 0.6386, 0.7681], ["Nb", 0.8476, 0.3609, 0.9369], ["N", 0.632, 0.134, 0.638], ["O", 0.0738, 0.6812, 0.4263], ["N", 0.5037, 0.1599, 0.9377], ["Nb", 0.0865, 0.5503, 0.8583], ["Nb", 0.9341, 0.8413, 0.5824], ["O", 0.2531, 0.1645, 0.4502], ["Nb", 0.1517, 0.1936, 0.5315], ["O", 0.8597, 0.7605, 0.6168], ["O", 0.6157, 0.7677, 0.6544], ["O", 0.5554, 0.8419, 0.9481], ["Nb", 0.6376, 0.1475, 0.9024], ["O", 0.3199, 0.753, 0.4546], ["Nb", 0.9347, 0.1014, 0.5741], ["O", 0.3649, 0.743, 0.664], ["O", 0.5767, 0.6924, 0.9023], ["O", 0.088, 0.3375, 0.7025], ["O", 0.0806, 0.6718, 0.8978], ["O", 0.5505, 0.1653, 0.8617], ["O", 0.0672, 0.0855, 0.9797], ["O", 0.9805, 0.6834, 0.8374], ["O", 0.1604, 0.9327, 0.7211], ["O", 0.7062, 0.5283, 0.8788], ["O", 0.2818, 0.8559, 0.821], ["O", 0.2797, 0.4813, 0.9458], ["O", 0.7173, 0.1863, 0.4893], ["N", 0.2261, 0.7175, 0.7536], ["O", 0.3212, 0.9542, 0.4232], ["Nb", 0.5598, 0.8533, 0.8932], ["O", 0.8419, 0.0495, 0.9578], ["O", 0.9044, 0.8781, 0.8408], ["N", 0.2988, 0.1847, 0.5377], ["Nb", 0.412, 0.0791, 0.528], ["Nb", 0.7829, 0.1357, 0.6528], ["N", 0.3294, 0.0309, 0.7684], ["O", 0.6051, 0.6751, 0.5789], ["O", 0.4149, 0.6563, 0.8011], ["O", 0.6448, 0.9976, 0.9171], ["Hf", 0.3434, 0.705, 0.8478], ["O", 0.5069, 0.1328, 0.7563], ["Nb", 0.1552, 0.6426, 0.5649], ["Nb", 0.3875, 0.6761, 0.7538], ["O", 0.1607, 0.8994, 0.952], ["O", 0.9261, 0.8914, 0.9923], ["O", 0.173, 0.6311, 0.6141], ["Nb", 0.9402, 0.4839, 0.7753], ["Nb", 0.5181, 0.9957, 0.9574], ["Nb", 0.6672, 0.8663, 0.8072], ["O", 0.712, 0.2645, 0.9203], ["O", 0.4628, 0.8164, 0.8585], ["O", 0.1054, 0.8924, 0.8687], ["O", 0.8756, 0.1764, 0.6128], ["O", 0.8773, 0.2863, 0.9764], ["O", 0.9612, 0.8481, 0.9231], ["Nb", 0.9544, 0.7249, 0.4589], ["O", 0.9218, 0.1105, 0.4546], ["Nb", 0.9728, 0.983, 0.9539], ["Nb", 0.9634, 0.283, 0.7213], ["O", 0.3989, 0.9502, 0.9826], ["Nb", 0.8175, 0.5874, 0.8522], ["O", 0.9904, 0.1558, 0.8314], ["O", 0.1195, 0.5191, 0.748], ["Hf", 0.9747, 0.002, 0.4913], ["Nb", 0.0653, 0.1731, 0.787], ["Nb", 0.4976, 0.8137, 0.6809], ["Nb", 0.3658, 0.1338, 0.9067], ["Nb", 0.3327, 0.4454, 0.9027], ["O", 0.7276, 0.4664, 0.9471], ["Nb", 0.2126, 0.8938, 0.7606], ["O", 0.0762, 0.1666, 0.5756], ["O", 0.6228, 0.0994, 0.4237], ["O", 0.1206, 0.33, 0.5108], ["O", 0.8633, 0.6849, 0.8926], ["N", 0.9556, 0.4728, 0.9423], ["O", 0.4984, 0.7064, 0.7178], ["O", 0.8191, 0.3005, 0.4361], ["Nb", 0.5684, 0.1667, 0.8085], ["O", 0.2718, 0.7664, 0.8927], ["Nb", 0.3085, 0.6151, 0.6407], ["O", 0.846, 0.6629, 0.9658], ["O", 0.3695, 0.5625, 0.8724], ["Nb", 0.0271, 0.4543, 0.4975], ["O", 0.4942, 0.4644, 0.9186], ["Nb", 0.2439, 0.0183, 0.461], ["O", 0.9246, 0.9591, 0.5437], ["O", 0.0942, 0.9695, 0.4482], ["N", 0.7954, 0.868, 0.7771], ["Nb", 0.452, 0.6941, 0.5665], ["O", 0.6724, 0.8681, 0.8607], ["O", 0.1921, 0.6465, 0.828], ["O", 0.5233, 0.6562, 0.4404], ["O", 0.125, 0.0612, 0.5059], ["N", 0.3325, 0.9764, 0.5018], ["O", 0.5956, 0.6149, 0.9703], ["O", 0.8578, 0.2253, 0.6904], ["O", 0.2864, 0.6721, 0.5461], ["O", 0.3696, 0.8453, 0.7498], ["O", 0.9994, 0.3131, 0.7757], ["O", 0.7692, 0.0845, 0.5631], ["N", 0.0947, 0.6626, 0.9687], ["Hf", 0.6229, 0.0512, 0.4747], ["O", 0.9806, 0.6057, 0.4908], ["O", 0.9183, 0.2843, 0.8968], ["O", 0.1299, 0.0125, 0.7988], ["Nb", 0.4826, 0.9624, 0.7611], ["O", 0.9758, 0.8361, 0.4908], ["O", 0.0641, 0.8119, 0.7835], ["Nb", 0.2037, 0.7611, 0.9367], ["O", 0.4304, 0.821, 0.5847], ["O", 0.1837, 0.4552, 0.8796], ["Nb", 0.1168, 0.6501, 0.7802], ["O", 0.5872, 0.9778, 0.5256], ["O", 0.3246, 0.7274, 0.9622], ["O", 0.2749, 0.4942, 0.6712], ["O", 0.2732, 0.1145, 0.9418], ["O", 0.9461, 0.5022, 0.8705], ["Hf", 0.695, 0.7712, 0.6073], ["O", 0.4809, 0.7222, 0.5143], ["O", 0.7867, 0.817, 0.559], ["O", 0.3438, 0.5364, 0.74], ["N", 0.597, 0.0056, 0.8015], ["O", 0.9371, 0.1535, 0.5224], ["Nb", 0.6097, 0.5571, 0.9224], ["O", 0.5547, 0.8157, 0.7795]]}, "definitions": "The barrier for holes is the channel's valence edge less the insulator's, and that for electrons is the insulator's conduction edge less the channel's. By our own rule, the glass's valence edge passes over one filled level for every 20 anions, which in oxides usually puts it 0.2 to 0.7 eV under the highest, and with nitrogen can put it further. Its conduction edge passes over up to as many empty levels that are spread over fewer than ten atoms.", "run_times": ["r²SCAN and HSE06 on the channel's crystal in our DFT code (8 atoms): 52 s on 16 vCPUs (AMD EPYC).", "melt, quench and vibrations of the glass with PET-MAD, 6 runs (100 atoms): 1,738 to 2,160 s each on 4 vCPUs (AMD EPYC).", "r²SCAN relaxation of the glass in our DFT code, 6 runs (100 atoms): 207 to 495 s each on 16 vCPUs (AMD EPYC, Intel Xeon).", "levels of the glass in our DFT code, once with HSE06 and twice with dielectric-dependent PBE0, 6 runs (100 atoms): 319 to 639 s each on 16 vCPUs (AMD EPYC, Intel Xeon).", "melt and quench of the insulator on the channel with PET-MAD, 10 runs (256 atoms): 662 to 1,524 s each on 16 vCPUs (AMD EPYC, Intel Xeon).", "r²SCAN relaxation of the stack in our DFT code, 10 runs (256 atoms): 535 to 1,210 s each on 16 vCPUs (AMD EPYC, Intel Xeon)."]}